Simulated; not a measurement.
{"material": "amorphous SiO₂/largely crystalline HfO₂ with an oxide layer of Hg", "family": "dipole layers between amorphous silica and largely crystalline hafnia", "design": {"dopant": "Hg", "codopant": null, "share": 50}, "added_cations_1e14_per_cm2": {"Hg": 7.26}, "method": "Learned potentials made this structure. NEP89 quenched the two films, and PET-MAD relaxed them, and then, with every mass set to 25 u, melted the middle of the stack at 5000 K, held it at 3200 K for 4.5 ps, cooled it to 1400 K in 9 ps and then to 100 K, and relaxed it. r²SCAN at 500 eV (PAW, Γ point, dipole correction) then relaxed it for up to 12 steps, towards 0.12 eV/Å. Atoms tagged 0 stayed where the potentials put them, and those tagged 2 moved as one body. The undoped stacks' and crystalline oxides' values were calculated beforehand in the DFT code, with the same PAW files. A threshold shift is the vacuum step of a blank, which is the same stack with a layer of HfO₂, less this stack's.", "check_against_measurements": "This method missed its check: for six elements, differences between mean shifts were 0.32 V off, where 0.25 was allowed and predicting no change gives 0.44. That supports a large change's direction, and not its size. The other quantities are unchecked. No measured shift was compared for Hg.", "limits": "There is no silicon channel, gate metal or fixed charge, and the layer was put at the interface by hand. The potentials have no explicit long-range electrostatics. PET-MAD's energies favour large dipoles more than r²SCAN's do, so it probably exaggerates differences between layers. The slab's free faces can set its gap. The melt's height is fixed by an assumed volume for each oxide, which the added thickness mostly repeats.", "note": "This is one small glass. Its step scatters from glass to glass by 0.6 to 1.2 V, depending on the layer, so only the mean of many is a prediction. A state's shares are as the DFT code divides it among the atoms, and another division would give other shares.", "zero_of_the_shifts": "The blank only adds HfO₂ to HfO₂, which should shift nothing, yet its vacuum step lies 0.26 ± 0.05 V from that of the stack with no layer, for an unknown cause. So the zero of these shifts is unsure by about that much, and those from the blank were mostly more negative than the measured ones.", "r2SCAN": {"vacuum_step_hafnia_less_silica_eV": -0.075, "slab_gap_eV": 1.257, "highest_filled_state_shares": {"O": 0.95, "Si": 0.0, "Hf": 0.05, "Hg": 0.0}, "lowest_empty_state_shares": {"O": 0.52, "Si": 0.02, "Hf": 0.03, "Hg": 0.43}, "threshold_shift_V": -1.852, "largest_force_left_eV_per_angstrom": 0.405, "dopants": {"Hg": {"effective_coordination_number": 2.87, "oxygen_bond_angstrom": 2.152, "share_of_its_oxygens_on_Si": 0.43, "share_of_its_oxygens_on_Hf": 0.57}}, "Si_O_Si_bridges": 45, "oxygens_on_one_Si": 6, "O_O_bonds": 0}, "structure_from_the_learned_potentials": {"cell_angstrom": [10.5, 10.5, 29.0], "elements": "O O O O Si O O Si Si Si O O Si O O O O Si Si O O O O O Si Si O Si O O O O O Si Si Si O Si Si Si Si O O O O O O Si O O O O O O O O O O Si Si Si O O Si O O Si O O O Si O O O O O Hf O O Hf O O O O Hf O O O O O O O Hf O Hf O Hf O O Hf O O Hf Hf Hf Hf O Hf Hf O O Hf O O Hf O O O O O O Hf Hf O Hf O O O O O Hf Hf Hf O O Hf O Hf O O Hf O O O Hg Hg O O Hg Hg O Hg Hg O Hg O O O O Hg", "tags": "1011010000011000100100010110010101111111100011011001010111101110100100012111122221221221111122111222111211122112121221212111211212122222122112221111111111111111", "positions_angstrom": [[2.607, 6.901, 9.981], [8.428, 9.501, 7.383], [1.332, 2.393, 9.529], [0.756, 6.517, 12.768], [6.46, 1.243, 5.907], [6.526, 5.69, 13.17], [7.334, 5.438, 5.624], [0.918, 10.482, 6.421], [5.293, 10.36, 8.152], [8.407, 6.592, 6.082], [3.147, 2.494, 5.99], [7.716, 3.5, 14.201], [5.992, 8.999, 10.566], [2.041, 4.934, 5.96], [6.105, 4.55, 7.874], [6.341, 0.931, 7.499], [5.238, 10.226, 9.756], [0.314, 2.493, 8.234], [7.405, 8.448, 8.079], [1.439, 10.314, 9.972], [0.814, 1.424, 7.144], [8.409, 8.034, 5.252], [5.873, 8.886, 7.69], [4.646, 5.229, 10.092], [0.693, 5.272, 6.828], [5.568, 0.319, 12.876], [5.494, 1.681, 12.024], [3.574, 0.929, 6.035], [9.287, 2.164, 8.627], [5.378, 2.791, 9.674], [3.861, 0.274, 7.511], [4.059, 10.33, 13.227], [2.281, 0.068, 5.523], [0.374, 9.42, 9.164], [2.205, 7.206, 13.004], [0.108, 5.118, 12.154], [3.442, 6.356, 12.317], [1.073, 6.547, 9.62], [9.032, 1.169, 9.918], [7.594, 4.492, 12.911], [2.47, 10.244, 12.915], [7.872, 6.982, 7.574], [10.147, 10.115, 5.472], [5.003, 0.852, 5.237], [6.305, 9.616, 12.033], [0.212, 7.922, 9.724], [0.218, 3.897, 7.493], [6.381, 2.426, 10.904], [2.156, 1.056, 11.969], [9.927, 5.966, 6.057], [1.153, 6.205, 8.056], [5.0, 7.748, 10.712], [7.592, 0.254, 5.246], [2.195, 8.722, 12.378], [3.555, 4.084, 8.001], [7.518, 1.369, 10.396], [2.406, 7.256, 14.616], [9.008, 5.187, 12.468], [1.174, 1.248, 10.705], [6.264, 4.364, 6.242], [3.958, 6.527, 10.771], [9.457, 10.175, 9.457], [0.426, 5.365, 10.533], [4.898, 4.13, 8.914], [10.099, 1.453, 11.129], [6.743, 2.852, 5.792], [3.355, 4.049, 6.375], [0.718, 3.806, 12.827], [0.94, 9.397, 7.625], [4.732, 4.597, 5.686], [8.635, 9.6, 5.774], [7.309, 8.532, 9.715], [4.689, 9.607, 21.948], [8.604, 2.663, 18.09], [3.339, 9.583, 18.127], [6.084, 4.307, 19.847], [9.836, 7.886, 18.322], [7.458, 0.86, 23.707], [2.16, 9.605, 21.742], [0.918, 2.607, 23.33], [7.458, 7.863, 23.719], [5.846, 2.598, 17.968], [7.458, 4.356, 23.714], [5.015, 4.361, 23.756], [4.655, 7.85, 18.372], [5.015, 7.855, 23.759], [4.694, 2.609, 21.943], [8.59, 7.891, 20.045], [0.049, 1.23, 16.128], [8.578, 4.351, 20.135], [3.296, 6.146, 18.073], [4.449, 4.227, 16.246], [6.163, 2.608, 23.336], [9.937, 9.606, 21.95], [4.616, 4.348, 18.374], [3.323, 2.626, 18.266], [7.215, 2.59, 19.57], [5.016, 0.86, 23.759], [7.409, 6.116, 21.758], [6.162, 9.607, 23.34], [0.584, 9.61, 17.965], [9.784, 7.711, 16.165], [9.868, 4.391, 18.573], [0.913, 6.108, 23.332], [1.918, 2.658, 19.66], [4.579, 0.886, 18.403], [8.612, 0.884, 20.047], [3.575, 7.857, 22.227], [6.158, 6.108, 23.34], [3.335, 4.421, 20.073], [1.549, 10.427, 14.22], [8.822, 7.859, 22.241], [6.347, 0.619, 14.266], [7.408, 9.609, 21.754], [7.171, 6.111, 19.608], [4.692, 6.109, 21.94], [10.27, 4.361, 23.761], [0.807, 7.873, 19.79], [2.211, 7.861, 23.706], [6.072, 0.89, 19.853], [9.938, 6.111, 21.946], [1.956, 6.138, 19.596], [7.241, 9.662, 19.574], [6.084, 7.905, 19.822], [3.578, 4.359, 22.224], [4.245, 1.069, 16.282], [0.584, 2.792, 18.125], [2.165, 2.61, 21.742], [8.602, 9.684, 18.078], [2.212, 4.354, 23.699], [1.939, 9.604, 19.565], [3.58, 0.858, 22.225], [8.826, 4.36, 22.239], [10.271, 0.859, 23.759], [9.941, 2.611, 21.947], [0.917, 9.605, 23.331], [3.346, 7.837, 20.069], [8.828, 0.859, 22.236], [2.211, 0.855, 23.695], [5.108, 7.77, 16.219], [9.919, 0.928, 18.235], [2.162, 6.114, 21.746], [10.269, 7.856, 23.763], [7.414, 2.613, 21.752], [10.189, 5.627, 15.562], [2.178, 1.225, 16.182], [0.546, 6.049, 18.071], [7.072, 3.721, 11.548], [0.394, 9.096, 15.233], [5.575, 9.698, 15.604], [0.812, 0.874, 19.74], [5.955, 2.745, 15.408], [6.001, 6.647, 14.802], [5.828, 9.677, 18.038], [10.304, 3.034, 14.803], [8.561, 6.074, 18.153], [3.32, 0.826, 20.094], [5.777, 6.078, 18.134], [0.793, 4.421, 20.024], [3.271, 5.649, 15.485]]}, "structure_after_r2SCAN": {"cell_angstrom": [10.5, 10.5, 29.0], "elements": "O O O O Si O O Si Si Si O O Si O O O O Si Si O O O O O Si Si O Si O O O O O Si Si Si O Si Si Si Si O O O O O O Si O O O O O O O O O O Si Si Si O O Si O O Si O O O Si O O O O O Hf O O Hf O O O O Hf O O O O O O O Hf O Hf O Hf O O Hf O O Hf Hf Hf Hf O Hf Hf O O Hf O O Hf O O O O O O Hf Hf O Hf O O O O O Hf Hf Hf O O Hf O Hf O O Hf O O O Hg Hg O O Hg Hg O Hg Hg O Hg O O O O Hg", "tags": "1011010000011000100100010110010101111111100011011001010111101110100100012111122221221221111122111222111211122112121221212111211212122222122112221111111111111111", "positions_angstrom": [[2.758, 7.044, 9.811], [8.428, 9.501, 7.383], [1.396, 2.448, 9.464], [0.771, 7.139, 12.636], [6.46, 1.243, 5.907], [6.569, 5.669, 13.11], [7.334, 5.438, 5.624], [0.918, 10.482, 6.421], [5.293, 10.36, 8.152], [8.407, 6.592, 6.082], [3.147, 2.494, 5.99], [8.155, 3.683, 14.028], [6.052, 9.046, 10.569], [2.041, 4.934, 5.96], [6.105, 4.55, 7.874], [6.341, 0.931, 7.499], [5.252, 10.238, 9.757], [0.314, 2.493, 8.234], [7.405, 8.448, 8.079], [1.519, 10.335, 9.949], [0.814, 1.424, 7.144], [8.409, 8.034, 5.252], [5.873, 8.886, 7.69], [4.646, 5.23, 10.095], [0.693, 5.272, 6.828], [5.811, 0.488, 12.85], [5.629, 1.849, 12.012], [3.574, 0.929, 6.035], [9.287, 2.164, 8.627], [5.46, 2.821, 9.665], [3.861, 0.274, 7.511], [4.299, 10.634, 13.326], [2.281, 0.068, 5.523], [0.426, 9.441, 9.171], [2.351, 7.528, 12.91], [0.162, 5.663, 12.24], [3.388, 6.466, 12.215], [1.215, 6.622, 9.597], [9.116, 1.19, 9.946], [7.774, 4.649, 12.766], [2.766, 10.547, 12.825], [7.872, 6.982, 7.574], [10.147, 10.115, 5.472], [5.003, 0.852, 5.237], [6.387, 9.703, 12.007], [0.294, 7.947, 9.75], [0.218, 3.897, 7.493], [6.516, 2.526, 10.865], [2.45, 1.271, 11.763], [9.927, 5.966, 6.057], [1.153, 6.205, 8.056], [5.125, 7.749, 10.743], [7.592, 0.254, 5.246], [2.566, 9.015, 12.296], [3.555, 4.084, 8.001], [7.615, 1.395, 10.441], [2.527, 7.457, 14.521], [9.065, 5.543, 12.258], [1.318, 1.295, 10.62], [6.264, 4.364, 6.242], [4.022, 6.588, 10.706], [9.52, 10.192, 9.494], [0.716, 5.492, 10.686], [4.898, 4.13, 8.914], [10.25, 1.503, 11.115], [6.743, 2.852, 5.792], [3.355, 4.049, 6.375], [0.699, 4.714, 13.516], [0.94, 9.397, 7.625], [4.732, 4.597, 5.686], [8.635, 9.6, 5.774], [7.36, 8.576, 9.709], [5.224, 9.976, 21.714], [9.117, 3.03, 17.851], [3.846, 9.942, 17.914], [6.596, 4.656, 19.62], [10.265, 8.278, 18.074], [7.993, 1.23, 23.473], [2.695, 9.974, 21.508], [1.453, 2.976, 23.096], [7.992, 8.232, 23.485], [6.371, 2.954, 17.71], [7.992, 4.725, 23.48], [5.549, 4.73, 23.522], [5.164, 8.19, 18.171], [5.549, 8.224, 23.525], [5.228, 2.978, 21.709], [9.096, 8.27, 19.802], [0.42, 1.459, 15.948], [9.088, 4.699, 19.893], [3.831, 6.497, 17.84], [5.011, 4.654, 16.016], [6.698, 2.977, 23.102], [10.471, 9.976, 21.716], [5.151, 4.709, 18.158], [3.845, 2.995, 18.025], [7.724, 2.955, 19.355], [5.551, 1.229, 23.525], [7.944, 6.485, 21.524], [6.696, 9.976, 23.106], [1.079, 9.994, 17.735], [10.065, 8.053, 15.93], [10.366, 4.701, 18.334], [1.447, 6.477, 23.098], [2.453, 3.001, 19.432], [5.071, 1.237, 18.187], [9.121, 1.249, 19.805], [4.11, 8.226, 21.993], [6.692, 6.477, 23.106], [3.856, 4.786, 19.829], [1.718, 10.832, 13.999], [9.357, 8.228, 22.007], [6.836, 0.832, 14.055], [7.942, 9.978, 21.52], [7.697, 6.468, 19.405], [5.226, 6.479, 21.706], [10.805, 4.73, 23.527], [1.305, 8.129, 19.412], [2.746, 8.23, 23.472], [6.574, 1.252, 19.611], [10.473, 6.48, 21.712], [2.507, 6.464, 19.364], [7.73, 10.012, 19.379], [6.584, 8.267, 19.618], [4.112, 4.728, 21.99], [4.708, 1.378, 16.065], [1.102, 3.084, 17.884], [2.699, 2.979, 21.508], [9.091, 10.025, 17.858], [2.746, 4.724, 23.465], [2.449, 9.937, 19.342], [4.114, 1.227, 21.991], [9.36, 4.729, 22.005], [10.806, 1.228, 23.525], [10.475, 2.98, 21.713], [1.451, 9.974, 23.097], [3.834, 8.185, 19.83], [9.363, 1.228, 22.002], [2.746, 1.225, 23.461], [5.49, 8.109, 16.007], [10.411, 1.264, 18.124], [2.696, 6.483, 21.512], [10.804, 8.225, 23.529], [7.948, 2.982, 21.518], [11.022, 6.128, 15.385], [2.641, 1.492, 16.007], [1.099, 6.231, 17.529], [7.29, 3.819, 11.427], [0.561, 9.531, 15.032], [6.304, 9.974, 15.509], [1.331, 1.215, 19.565], [6.367, 2.958, 15.284], [6.327, 6.845, 14.689], [6.347, 10.014, 17.796], [10.412, 2.94, 14.614], [9.13, 6.43, 17.969], [3.824, 1.195, 19.844], [6.33, 6.445, 17.912], [1.305, 4.806, 19.728], [3.642, 5.955, 15.371]]}, "run_times": ["melt and quench of 2 cells with the learned potential PET-MAD, 64 runs (160 atoms): 2,447 to 7,797 s each on 4 vCPUs (AMD EPYC, Intel Xeon).", "r²SCAN relaxation, 121 runs (160 atoms): 114 to 1,939 s each on 16 vCPUs (AMD EPYC, Intel Xeon).", "HSE06 single point, 3 runs (160 atoms): 553 to 1,151 s each on 16 vCPUs (AMD EPYC, Intel Xeon)."]}